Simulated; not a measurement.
{"formula": "Rb4MnAs2S8", "space_group": "P-1", "property": "Bader charges", "method": {"name": "r²SCAN+rVV10, with Bader's analysis of the density", "program": "our DFT code", "known_error": "In our tests on over 100 crystals, our DFT code's and VASP's mean charges of an element differed by 0.01 e in the median, and by about 0.3 e at most, in perchlorates, where our DFT code's match a calculation with all the electrons."}, "notes": ["Sites are numbered by element in the order of the structure's list, and are given only where an element's atoms differ by 0.05 e or more.", "A Bader charge is not an oxidation state: in a salt it's usually smaller, and in an alloy it also counts how the atoms share the space.", "Our own script averages the atoms' charges, and gives any maximum of the density on a bond between two like atoms of a non-metal or metalloid to those atoms.", "The remaining notes are on the crystal's structure and ground state.", "Without a U, the gap in r²SCAN+rVV10 of a compound with moments on an open d shell can be several times too narrow.", "r²SCAN+rVV10 can choose the wrong magnetic order, or give one to a crystal that really has none."], "structure": {"cell": {"a": 9.017, "b": 9.115, "c": 11.07, "alpha": 105.99, "beta": 103.66, "gamma": 93.1}, "sites": [["Rb", "2i", 0.0689, 0.4846, 0.2499], ["Rb", "2i", 0.237, 0.0211, 0.0419], ["Rb", "2i", 0.3818, 0.3177, 0.882], ["Rb", "2i", 0.4001, 0.2617, 0.4822], ["Mn", "2i", 0.1511, 0.8621, 0.5728], ["As", "2i", 0.0473, 0.8878, 0.2706], ["As", "2i", 0.3664, 0.6879, 0.7581], ["S", "2i", 0.0153, 0.2634, 0.9231], ["S", "2i", 0.0269, 0.1241, 0.2717], ["S", "2i", 0.1034, 0.1691, 0.6149], ["S", "2i", 0.1921, 0.5838, 0.5744], ["S", "2i", 0.2734, 0.8676, 0.3843], ["S", "2i", 0.2811, 0.6689, 0.9186], ["S", "2i", 0.4053, 0.9277, 0.7558], ["S", "2i", 0.425, 0.4195, 0.2364]], "relaxed_in": "r²SCAN+rVV10", "starting_structure": "a calculated one from the Materials Project"}, "values": {"mean_charges_e": {"Rb": 0.83, "Mn": 1.29, "As": 1.2, "S": -0.88}, "charges_of_unlike_sites_e": {"S1": -0.83, "S2": -0.87, "S3": -0.9, "S4": -0.87, "S5": -0.88, "S6": -0.84, "S7": -0.91, "S8": -0.91}, "mean_basin_volumes_Å3": {"Rb": 28.0, "Mn": 12.2, "As": 13.9, "S": 33.4}}, "ground_state": {"method": "r²SCAN+rVV10", "program": "our DFT code", "energy_above_hull_meV_per_atom": 7, "magnetic_order": "antiferromagnetic"}, "run_times": {"this_property": ["Our DFT code, r²SCAN+rVV10 single point with Bader charges (60 atoms, 24 k-points, spin-polarised): 5.2 min on 16 vCPUs (Intel Xeon)."]}}